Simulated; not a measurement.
{"formula": "BaLaZn10", "space_group": "Pmmm", "property": "orbital make-up of the electronic states", "method": {"name": "r²SCAN, with Löwdin's projections of the states", "program": "our DFT code", "known_error": "In our tests on 61 crystals, our DFT code and VASP agreed within 0.05 eV on a centre and 1 point on a share nine times in ten, but another choice of orbitals often changes a share by 10 to 60% of itself, and typically moves a centre by 0.1 eV, or by 0.3 for an early metal's d and 0.7 for a metal's p."}, "notes": ["Our DFT code projects the states on free atoms' orbitals, made orthogonal by Löwdin's method, and our own script averages over energy, so counts and shares are approximate.", "A shell's centre is the mean energy of the middle 80% of its filled states, over all its element's atoms, and its marks are the means around their 10% and 90% points. Its count includes its share of the bonds, so a formally empty shell has one too.", "In our tests against measurement (in arXiv:1505.05245 and arXiv:2007.11150), r²SCAN put the d states of Zn and Cd 1.6 to 3.2 eV too high.", "Energies are from the Fermi level, and states are counted down to −12 eV, or −17 for Ba 5p, La 5d and Zn 3d. A shell may have gaps between its marks, so its centre is a mean and needn't be a level. Weight in a distant band can pull a mark far out, and the centre too.", "Densities of states are of both spins, and are converged to about 5%, except beside narrow peaks and in dips. Those at the Fermi level are averaged over about 0.1 eV, so beside a steep edge they take in its tail.", "The empty d shell of Ba is projected on for the shares, and not for the counts.", "The d shells of Ba and La are wide enough to take in part of the neighbours' states, so their weight in the filled states and at the Fermi level can be too high.", "The f shell of La is empty in the free atom, so its count is mixed in from other states, and its weight in the filled states and at the Fermi level depends much on the projection.", "These states are calculated without spin–orbit coupling, which would split Ba 5p."], "caution": "Some of these results are doubtful; see the notes after them.", "values": {"filled_shells": {"Ba 5p": {"electrons_per_atom": 6.0, "centre_eV": -13.51, "lower_mark_eV": -13.6, "upper_mark_eV": -12.7}, "La 5d": {"electrons_per_atom": 3.2, "centre_eV": -2.13, "lower_mark_eV": -6.6, "upper_mark_eV": -0.3}, "La 4f": {"electrons_per_atom": 0.2, "centre_eV": -1.47, "lower_mark_eV": -5.7, "upper_mark_eV": -0.2}, "Zn 3d": {"electrons_per_atom": 10.0, "centre_eV": -7.55, "lower_mark_eV": -8.1, "upper_mark_eV": -7.1}}, "states_at_the_fermi_level_per_eV_per_atom": 0.35, "mean_states_per_eV_per_atom_in_ranges_from_the_fermi_level": {"−1.5 to 0 eV": 0.4, "−0.3 to 0 eV": 0.36, "0 to 0.3 eV": 0.37, "0 to 1.5 eV": 0.35}, "shares_at_the_fermi_level_percent": {"La 5d": 21, "Ba 5d": 18, "La 4f": 3, "Zn 3d": 2, "the rest": 58}, "states_at_the_fermi_level_per_eV_per_atom_of_its_element": {"Ba 5d": 0.74, "La 5d": 0.87, "La 4f": 0.11, "Zn 3d": 0.006}}, "structure": {"cell": {"a": 4.217, "b": 5.542, "c": 9.609}, "sites": [["Ba", "1a", 0, 0, 0], ["La", "1g", 0, 0.5, 0.5], ["Zn", "1d", 0.5, 0, 0.5], ["Zn", "1f", 0.5, 0.5, 0], ["Zn", "2q", 0, 0, 0.3364], ["Zn", "2r", 0, 0.5, 0.171], ["Zn", "4v", 0.5, 0.2594, 0.2627]], "relaxed_in": "r²SCAN", "starting_structure": "a calculated one from the Alexandria database"}, "ground_state": {"method": "r²SCAN", "program": "our DFT code", "energy_above_hull_meV_per_atom": 39, "magnetic_order": "none"}, "notes_on_the_results": {"notes": ["Within 1.5 eV of the Fermi level the density of states, per eV and atom and averaged over about 0.1 eV, is highest (0.51) at −0.55 eV. Within 1.5 eV of the Fermi level it is lowest (0.26) at −1.45 eV.", "The rest of the states lies in shells that aren't named, such as most elements' outer s, or in no orbital, as between the atoms. At the Fermi level it is so large that the named shells are a poor description. Most metals' empty p shells aren't projected on, so their neighbours' counts and shares take in part of that weight."]}, "run_times": {"this_property": ["Our DFT code, r²SCAN single point with density of states, 2 runs (12 atoms, 252 k-points, 1,344-point k-mesh for the density of states): 32 to 33 s each on 16 vCPUs (AMD EPYC).", "Of these, the runs added for the analysis of the shells (methods run: r²SCAN) used 8.5 vCPU-minutes.", "Of these, the runs added for the analysis of the Fermi level (methods run: r²SCAN) used 8.8 vCPU-minutes.", "A calculation may also rest on runs that weren't added for it."]}}